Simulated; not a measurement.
{"fragment": "RuCl2(CO)3", "formula": "RuC3O3Cl2", "face": "Ru(0001)", "about": "Part of a network of reactions for the thermal atomic layer deposition of Ru on itself. The slab was cut from the crystal at rev-vdW-DF2's lattice (a = 2.711, c = 4.276 Å), and is 6.4 Å thick, with its lowest 50% of atoms held. In rev-vdW-DF2's tests of this slab with Cl, CO and an adatom, a finer k-mesh than the energies' moved an energy of adsorption by up to 0.01 eV (0.5%), a wider cell (where the site was the same) by 0.01 eV (0.6%), and more held layers by 0.07 eV (3.3%), where the percentages are of those energies' mean size.", "method": "Plane-wave PAW DFT. rev-vdW-DF2 made the structures and vibrations, from starts that learned potentials proposed, and r²SCAN+rVV10, optB88-vdW and RPBE are single points on those structures. optB88-vdW is close kin to rev-vdW-DF2, so their agreement shows little, and RPBE has no dispersion, so it binds large fragments too weakly. A star marks what is adsorbed. Each fragment is alone in its cell on a clean face, where a film that grows is crowded and rough. Energies are electronic, with no zero-point energy unless they say so. The slab is Ru64, with its lowest 32 atoms held, in a cell of 1.02 nm² by 25 Å, with a dipole correction. Its k-mesh is 2×2 shifted for structures and 3×3 shifted for energies, which are extrapolated from a Gaussian smearing of 0.2 eV. Each energy had a search for lower electronic states. rev-vdW-DF2's also tested for a magnet, and the other methods have spin only where it found one. Free molecules and solids were relaxed in rev-vdW-DF2 too, in cells and meshes of their own, and each method has one cutoff for them and the slab. Atoms count as bonded within 1.22 times the sum of their covalent radii plus 0.1 Å, and hollows of different stacking aren't told apart. Wavenumbers are with the slab held still, so by the reduced mass the stretch of a bond to one of its atoms is too low, by up to about half where that atom is much the lighter.", "search": "The learned potential PET-MAD relaxed 112 starts, which were made by bringing the free molecule down onto the face, and as that could put its centre on the slab, 72 more that were docked. It then tried 96 changes to the lowest. Another learned potential relaxed 144 more starts. DFT relaxed 5 of the proposed structures.", "known_errors": ["Against 9 binding energies of H, O and small molecules on Ru, Rh and Ir, derived from measurements, the mean absolute error was 0.33 eV (29% of the mean size) in rev-vdW-DF2, 0.49 (43%) in r²SCAN+rVV10, 0.33 (29%) in optB88-vdW and 0.29 (25%) in RPBE. In rev-vdW-DF2, all of them were too strong. RPBE's error is mostly that of NH₃ and two alkanes, which it binds too weakly or not at all. In rev-vdW-DF2, 7 differences between them of over 0.2 eV (0.61 on average) were 25% off, and 100% had the right sign. So rev-vdW-DF2 missed our pass mark (0.2 eV and 25%, with differences under 50% off and 85% right in sign). Trends between faces are barely tested. No measured case had a halogen, a precursor or a large ligand, or was on Mo or a compound.", "In all 26 whole reactions that were checked against tabulated enthalpies (of metal halides, carbonyls and RuO₄), all four methods put the way from the gaseous precursor to the film too far uphill, by a mean 1.6 to 1.9 eV a molecule (47% to 57% of the mean size). Their spread doesn't show this error, and how it's shared among the steps is unknown.", "A random 75 early fragments were searched again, about three times as hard and from another seed. In rev-vdW-DF2 that found a state over 0.1 eV lower (3% of a mean formation energy) in 6 of them, by at most 0.8 eV. The larger ones among them had had about 50 to 65 starts on PET-MAD, where later ones have 112."], "first_starts_that_became_something_else_on_PET-MAD": {"RuCl(CO)3* + Cl*": 57, "Ru(CO)3* + 2 Cl*": 4}, "adsorption_energy_eV": {"reaction": "RuCl2(CO)3(g) → RuCl2(CO)3*", "rev-vdW-DF2": -4.84, "r²SCAN+rVV10": -5.38, "optB88-vdW": -4.75, "RPBE": -2.7, "range": "2.68 eV, 61% of their mean size (0.63 eV without RPBE)", "signs": "agree"}, "formation_energy_eV": {"reaction": "Ru(solid) + 3 CH4(g) + 3 H2O(g) + 2 HCl(g) → RuCl2(CO)3* + 10 H2(g)", "rev-vdW-DF2": 1.19, "r²SCAN+rVV10": 1.4, "optB88-vdW": 0.86, "RPBE": 3.4, "range": "2.54 eV, 148% of their mean size (0.54 eV without RPBE)", "signs": "agree"}, "desorption": {"about": "Whole, by detailed balance with an ideal gas, assuming that every collision sticks with no barrier, on 15 sites a nm². It may react sooner. The adsorbate's atoms vibrate harmonically on a rigid slab, with imaginary modes and those under 50 cm⁻¹ raised to that, which understates the entropy of what is loosely bound.", "°C": [200, 300, 400], "rev-vdW-DF2_zero_point_change_on_adsorbing_eV": -0.06, "free_energy_of_adsorption_at_10_Pa_eV": {"rev-vdW-DF2": [-3.48, -3.21, -2.93], "r²SCAN+rVV10": [-4.03, -3.75, -3.47], "optB88-vdW": [-3.4, -3.12, -2.84], "RPBE": [-1.35, -1.07, -0.79]}, "log10_rate_constant_per_s": {"rev-vdW-DF2": [-33.4, -24.5, -18.3], "r²SCAN+rVV10": [-39.2, -29.3, -22.4], "optB88-vdW": [-32.5, -23.7, -17.7], "RPBE": [-10.6, -5.7, -2.3], "range": [28.6, 23.6, 20.1], "range_without_RPBE": [6.7, 5.6, 4.7]}}, "in_rev-vdW-DF2": {"bonded": "Ru to 3 Ru; C to 1 Ru (×2); Cl to 2 Ru (×2)", "bonds_to_the_slab_Å": {"Ru1–Ru(s)": [2.62, 2.78, 2.79], "C2–Ru(s)": [2.11], "C6–Ru(s)": [2.11], "Cl8–Ru(s)": [2.45, 2.51], "Cl9–Ru(s)": [2.46, 2.51]}, "own_bonds_Å": {"Ru1–C2": 1.98, "C2–O3": 1.19, "Ru1–C4": 1.94, "C4–O5": 1.15, "Ru1–C6": 1.99, "C6–O7": 1.19, "Ru1–Cl8": 2.79, "Ru1–Cl9": 2.79}, "bader_charge_e": -1.12, "bader_charges_e": {"Ru1": 0.61, "C2": 0.74, "O3": -1.1, "C4": 0.96, "O5": -1.08, "C6": 0.74, "O7": -1.1, "Cl8": -0.45, "Cl9": -0.45}, "work_function_eV": {"clean": 5.3, "with_it": 5.72}, "d_band_centre_of_the_bonded_atoms_when_clean_eV": -1.46, "largest_move_of_a_slab_atom_Å": 0.1, "wavenumbers_cm-1": "39 44 44 61 64 88 95 113 122 142 149 192 196 223 230 317 366 391 396 400 425 439 456 531 1734 1754 2015", "poses_and_their_eV_above_it_on_the_structures_mesh": [["Ru to 3 Ru; C to 1 Ru (×2); Cl to 2 Ru (×2)", 0.0], ["Ru to 3 Ru; C to 1 Ru (×2); Cl to 1 Ru; Cl to 3 Ru", 0.14]], "structure_Å": "Ru1 0.00 0.00 2.23; C2 1.40 1.40 2.18; O3 2.02 2.14 2.87; C4 0.01 -0.06 4.17; O5 0.02 -0.04 5.32; C6 -1.44 1.37 2.19; O7 -2.07 2.08 2.91; Cl8 1.76 -2.16 2.08; Cl9 -1.77 -2.15 2.08; Ru(s) 1.34 1.14 0.08; Ru(s) -1.38 1.14 0.10; Ru(s) -0.02 -1.19 -0.10; Ru(s) 2.71 -1.24 0.01; Ru(s) 1.36 -3.55 0.03; Ru(s) -1.39 -3.55 0.02; Ru(s) -2.75 -1.25 0.01"}, "doubts": ["Some of these results are doubtful; see the notes after them."], "notes_on_the_results": {"doubts": ["In DFT 1 of its 5 starts didn't stay whole, and the lowest of those became RuCl(CO)3* + Cl*, so this minimum may be a high and short-lived one, whose energy is no guide to how strongly the face binds it."]}, "run_times": ["a search for a fragment's poses with the learned potential PET-MAD (73 atoms): 841 s on 16 vCPUs (AMD EPYC).", "relaxations with a learned potential, and not DFT (73 atoms): 31 s on one shared H100.", "rev-vdW-DF2 relaxation of a slab, 6 runs (64 to 73 atoms): 29 to 383 s each on 16 vCPUs (AMD EPYC, Intel Xeon).", "rev-vdW-DF2 single point on a slab, with a search for lower electronic states, 3 runs (64 to 73 atoms): 18 to 371 s each on 16 vCPUs (AMD EPYC).", "r²SCAN+rVV10 single point on a slab, with a search for lower electronic states, 2 runs (64 to 73 atoms): 115 to 194 s each on 16 vCPUs (AMD EPYC).", "optB88-vdW single point on a slab, with a search for lower electronic states, 2 runs (64 to 73 atoms): 35 to 78 s each on 16 vCPUs (AMD EPYC).", "RPBE single point on a slab, with a search for lower electronic states, 2 runs (64 to 73 atoms): 31 to 45 s each on 16 vCPUs (AMD EPYC).", "rev-vdW-DF2 force constants of an adsorbate by finite differences in the DFT code, 2 runs (73 atoms): 413 to 581 s each on 16 vCPUs (AMD EPYC)."]}